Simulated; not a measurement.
{"formula": "Cs2In2(Te4O10)(TeO3)2", "space_group": "P-1", "property": "surface energy and band edges", "of": {"face": "(0 1 2)", "terminations": ["O, with half a plane of Te at 1.09 Å and Cs at 1.40 Å beneath it as cut", "O, with half a plane of Te at 0.14 Å, O at 0.36 Å, O at 0.48 Å and O at 1.34 Å beneath it as cut"]}, "method": {"name": "r²SCAN on a slab, with HSE06 for the band edges that are marked so", "program": "dft", "known_error": "In our tests on ten faces, ionisation energies were on average 0.4 eV off in HSE06 and 0.8 in r²SCAN, and up to 1.1 and 1.7 too low (MgO), and seven faces' affinities 0.3 and 0.4 eV off on average, and up to 0.9 and 1.2; the surface energy is untested."}, "notes": ["The band edges are the crystal's own, and leave out the face's states in the gap, which either side may hold.", "The cut isn't flat, but goes round some atoms.", "The cut breaks 5.1 Cs–O (3.12 to 3.48 Å), 3.1 In–O (2.17 Å) and 1.0 Te–O (2.09 Å) bonds per nm², for the two new faces together.", "The slab's two sides differ, so its energy and stress are their means, and any pair of numbers is in the order of the terminations.", "The slab is bare and stoichiometric. A learned potential (PET-OMat) chose its cut and starting positions, from which r²SCAN relaxed it, with its middle held. A reconstruction may have been missed.", "The values leave out spin–orbit coupling.", "The remaining notes are on the crystal's structure and ground state.", "The gap in r²SCAN is typically 20 to 30% too narrow, by our tests."], "caution": "Some of these results are doubtful; see the notes after them.", "structure": {"cell": {"a": 5.831, "b": 7.849, "c": 11.349, "alpha": 79.27, "beta": 89.44, "gamma": 70.03}, "sites": [["Cs", "2i", 0.1743, 0.6128, 0.3385], ["In", "1a", 0, 0, 0], ["In", "1f", 0.5, 0, 0.5], ["Te", "2i", 0.0721, 0.8276, 0.6524], ["Te", "2i", 0.2191, 0.5136, 0.9206], ["Te", "2i", 0.4856, 0.0227, 0.1655], ["O", "2i", 0.1108, 0.4708, 0.1016], ["O", "2i", 0.1683, 0.222, 0.4278], ["O", "2i", 0.1724, 0.7611, 0.9194], ["O", "2i", 0.2278, 0.5778, 0.7341], ["O", "2i", 0.2413, 0.127, 0.9025], ["O", "2i", 0.2761, 0.8928, 0.1477], ["O", "2i", 0.2884, 0.8168, 0.5296], ["O", "2i", 0.4076, 0.0775, 0.6733]], "relaxed_in": "r²SCAN", "starting_structure": "a measured one from the Crystallography Open Database", "slab": {"atoms": 130, "thickness_A": 24.5, "surface_cell": {"a": 5.83, "b": 16.78, "gamma": 92.0}}}, "values": {"mean_surface_energy_J_per_m2": 0.36, "ionisation_energy_eV": [6.08, 6.27], "electron_affinity_eV": [2.53, 2.72], "ionisation_energy_hse06_eV": [6.65, 6.83], "electron_affinity_hse06_eV": [2.3, 2.47], "filled_surface_states_above_valence_top_eV": 0.63, "mean_tensile_surface_stress_averaged_over_directions_N_per_m": 0.6, "outer_atoms_move_out_from_slab_middle_A": [{"O": -0.26}, {"O": -0.41}]}, "ground_state": {"method": "r²SCAN", "program": "dft", "energy_above_hull_meV_per_atom": 0, "magnetic_order": "none"}, "notes_on_the_results": {"notes": ["Relaxing moves O atoms by up to 1.4 Å, so the values are of a face that has rearranged, and may no longer end as it was cut."]}, "run_times": {"this_property": ["The learned potential PET-OMat, first guess at the structure, which DFT may not use (26 atoms): 9 s on 4 vCPUs (AMD EPYC).", "The learned potential PET-OMat, screening and relaxations of candidate slabs, 4 runs (at most 128 atoms): from 2.9 min (1 face) to 9.7 min (12 faces) on 16 vCPUs, summing to 20 min.", "r²SCAN relaxation in a fixed cell, 6 runs (cell with vacuum): from 43 s (78 atoms, 3 k-points, 7 steps) to 4.8 min (130 atoms, 4 k-points, 12 steps) on 16 vCPUs, summing to 12 min.", "r²SCAN single point, 17 runs: from 5 s (26 atoms, 32 k-points) to 5.2 min (78 atoms, 50 k-points, cell with vacuum) on 16 vCPUs, summing to 23 min.", "r²SCAN single point with band energies, 3 runs (cell with vacuum): from 2.0 min (78 atoms, 8 k-points, bands at 22 k-points) to 8.7 min (130 atoms, 8 k-points, bands at 22 k-points) on 16 vCPUs (Intel Xeon), summing to 16 min.", "r²SCAN single point with band energies (26 atoms, 18 k-points, bands at 1 k-point): 22 s on 4 vCPUs (Intel Xeon).", "HSE06 single point with band energies (26 atoms, 18 k-points, bands at 4 k-points): 54 s on 16 vCPUs (Intel Xeon).", "HSE06 single point, 3 runs (cell with vacuum): from 1.8 min (78 atoms, 2 k-points) to 3.5 min (52 atoms, 6 k-points) on 16 vCPUs (Intel Xeon), summing to 8.4 min.", "Together these used 22 vCPU-hours.", "These runs were for 4 cuts of its faces together."]}}